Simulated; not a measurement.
{"formula": "La2MoO6", "space_group": "I4_1/acd", "property": "point defect", "of": {"defect": "Cl on O's site", "site": ["O", "16e", 0.2439, 0, 0.25]}, "method": {"name": "r²SCAN supercell at one k-point, searched from several starting structures in PBEsol, corrected for its size, and set against HSE06's band edges", "program": "VASP 6.6.1, with our DFT code for the band edges and the permittivity, and pydefect 0.10.1 for the correction", "known_error": "Twenty donors' levels were 0.15 eV from measured ones on average, but the seven deeper than 0.1 eV were 0.4 off and the worst 1.4; formation energies were 0.5 eV off for Schottky and Frenkel pairs, nearly all in halides, and a like calculation of neutral oxygen vacancies was 0.8 eV off."}, "notes": ["Charges from +1 to −1 were calculated, in a supercell of 144 atoms whose images lie 11.6 Å apart. There, at one mean-value k-point, away from Γ, VASP relaxed nine defect structures with PBEsol, and then, with r²SCAN, the best at each charge that the defect held. A relaxation stops, often at its first step in the second functional, once it is predicted to gain under 4 meV more in the first or 8 meV in the second, and that gain is counted. One that runs out of steps may have up to 50 meV left. The size correction (after Kumagai and Oba) uses a static permittivity of 13.6 to 15.5 by axis. Of two sites it is on the one that is lowest at a charge of +1, by 0.16 eV in PBEsol. Its other charges were started only there, and on another site its levels may differ.", "Only the nearest neighbours are listed, so longer bonds may be left out. In such a compound of Mo, HSE06's gap may be too wide as well as too narrow, and the levels' depths err with it. The edges' error also passes into the formation energies of charged states, and of those with a shallow or localised carrier.", "The remaining notes are on the crystal's structure and ground state.", "In a wide-gap oxide of Ti, V, Nb, Ta, Mo or W, the gap in r²SCAN is typically 0 to 15% below the measured edge of absorption, by our tests."], "caution": "Some of these results are doubtful; see the notes after them.", "values": {"host_band_gap_eV": 4.0, "stable_charges": [1], "further_charges_may_be_stable": true, "transition_levels": [], "formation_energy_with_fermi_level_at_valence_band_top_eV": {"+1": -0.8}, "formation_energy_with_fermi_level_in_mid_gap_eV": 1.2, "growth_for_these_energies": {"favours_the_defect": "most", "chemical_potentials_from_elements_at_0_K_eV": {"Cl": -2.27, "O": -2.88}, "in_equilibrium_with": ["solid LaOCl from the Materials Project", "solid LaMo₅O₈ from the Materials Project", "solid La₃MoO₆Cl₃ (structure by analogy)"]}}, "structure": {"origin_choice": 2, "cell": {"a": 5.8, "c": 32.116}, "sites": [["La", "16d", 0, 0.25, 0.0385], ["Mo", "8a", 0, 0.25, 0.375], ["O", "16e", 0.2439, 0, 0.25], ["O", "32g", 0.1667, 0.0816, 0.8398]], "relaxed_in": "r²SCAN", "starting_structure": "a calculated one from the Materials Project"}, "ground_state": {"method": "r²SCAN", "program": "our DFT code", "energy_above_hull_meV_per_atom": 0, "magnetic_order": "none"}, "notes_on_the_results": {"notes": ["Aligned by the mean electrostatic potential, HSE06's valence-band top lies 0.62 eV below r²SCAN's, and its conduction-band bottom 0.33 eV above r²SCAN's, whose gap is 3.05 eV with the supercell's settings. Unless it is said below, a deep level stays put while those edges move, so its depth changes by that edge's shift.", "It isn't known whether the defect can turn negative.", "At a charge of +1, it has 4 La at 2.68 to 2.72 Å and 6 O at 2.91 to 2.99 Å, where O had 4 La at 2.37 to 2.42 Å and 6 O at 2.90 to 2.97 Å. At a charge of 0 the defect has the localised electron. 68% of its orbital is on one Mo, with 26% in all on four O nearby. The Mo's 4 bonds to O, of 1.78 Å, lengthen by 0.07 Å.", "The following capture's numbers are only for information, and aren't settled, since the energy of one of its two charges isn't. At a charge of 0 the defect can capture a hole from the valence-band top, which frees 3.08 eV. The atoms then move, by 2.6 amu^½ Å in mass-weighted distance, and give 0.90 eV to phonons, so the emission peaks at 2.19 eV. Of that relaxation, 0.23 eV is the correction for the cell's size, mostly for the ions' polarisation beyond it. The motion and its forces are only those within the cell. By the forces that set off that motion, the phonons' mean energy is 79 meV, and so the Huang–Rhys factor is 11. That makes the band 0.63 eV wide at half its height in the cold, and 0.66 eV at 300 K. The two states' parabolas cross 1.3 eV up, which is the classical barrier to capture without light. Any error in HSE06's gap passes into these energies.", "At a charge of −1 the extra electrons spread widely from each of the search's usual starting structures that settled in PBEsol, whose conduction band lies too low. So three distorted starting structures were relaxed again at a k-point where that band lies 0.17 eV higher. None gave a settled structure with those electrons localised in the gap. A DX centre isn't ruled out.", "An electron traps itself beside it by 0.92 eV, and in the perfect crystal by 0.80 eV, so the defect hardly binds it, and the energy and levels at a charge of 0 aren't counted.", "These numbers aren't settled, and are only for information. With the Fermi level at the valence-band top, the formation energy came out at 2.28 eV at a charge of 0. A localised carrier's energy is from an orbital of the distorted cell without it, and moves with its band edge from r²SCAN to HSE06. Counted from the valence-band top, the runs put the level (+1/0) at 3.08 eV.", "Cl₂ and O₂ are taken as no richer than at 1000 K and 1 bar, and all else is at 0 K. With the Fermi level less than 0.80 eV above the valence-band top its energy is below zero, so it would form until it had pushed the Fermi level back."]}, "run_times": {"this_property": ["Our DFT code, r²SCAN single point (36 atoms, 25 k-points): 23 s on 4 vCPUs (AMD EPYC).", "Our DFT code, HSE06 single point with band energies (36 atoms, 25 k-points, bands at 3 k-points): 5.9 min on 16 vCPUs (AMD EPYC).", "Our DFT code, r²SCAN single point with band energies (36 atoms, 49 k-points, bands at 4 k-points): 15 s on 16 vCPUs (AMD EPYC).", "Our DFT code, r²SCAN DFPT Γ-point phonons, permittivity and Born charges with their ground state (36 atoms, 25 k-points, further k-points of its own for the field's response): 2.3 min on 16 vCPUs (AMD EPYC).", "pydefect, finite-size charge corrections, 14 runs: 2 to 5 s each on 4 vCPUs (AMD EPYC), summing to 46 s.", "Its runs, timed or not, include those on the perfect crystal, and any on an element, but not those behind its hull of competing phases."]}}